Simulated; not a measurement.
{"formula": "CaZnSi2N4", "space_group": "I-4", "property": "piezoelectric response", "method": {"name": "r²SCAN, from the Berry phases and stresses of strained cells, the Born charges and the vibrations at Γ, at 0 K", "program": "dft", "known_error": "In our tests of r²SCAN on three crystals like wurtzite, d₃₃ was 2 to 20% from the measured one, and a soft crystal's coefficients, or those whose electrons' and atoms' parts largely cancel, can be much further off."}, "notes": ["The coefficients are the independent ones of one domain, in Voigt's notation, with x along a and y in the plane of a and b. e is for a held strain, and d for a free crystal. Both change sign in the inverted crystal.", "The remaining notes are on the crystal's structure and ground state.", "The gap in r²SCAN is typically 20 to 30% too narrow, by our tests."], "values": {"largest_longitudinal_e_C_per_m2": 0.97, "largest_longitudinal_d_pC_per_N": 4.6, "largest_shear_d_pC_per_N": 13.8, "size_of_hydrostatic_d_pC_per_N": 0.0, "largest_longitudinal_g_mV_m_per_N": 40.4, "largest_thickness_coupling_k2_percent": 2.6, "largest_shear_thickness_coupling_k2_percent": 6.5, "largest_clamped_film_e31f_C_per_m2": 1.13, "largest_harvesting_figure_GPa": 11.3, "e_C_per_m2": {"e14": 0.55, "e15": 0.46, "e31": 0.44, "e36": 1.04}, "d_pC_per_N": {"d14": 4.1, "d15": 3.4, "d31": 1.7, "d36": 13.3}, "elastic_constants_GPa": {"C11": 327, "C12": 98.3, "C13": 146, "C33": 163, "C44": 134, "C66": 77.2, "C16": 3.1}}, "structure": {"cell": {"a": 4.848, "c": 7.637}, "sites": [["Ca", "2a", 0, 0, 0], ["Zn", "2c", 0, 0.5, 0.25], ["Si", "2b", 0, 0, 0.5], ["Si", "2d", 0, 0.5, 0.75], ["N", "8g", 0.168, 0.2344, 0.6351]], "relaxed_in": "r²SCAN", "starting_structure": "a calculated one from the Open Quantum Materials Database"}, "ground_state": {"method": "r²SCAN", "program": "dft", "energy_above_hull_meV_per_atom": 89, "magnetic_order": "none"}, "notes_on_the_results": {"notes": ["The longitudinal e is largest in size along (x, y, z) = (0.71, 0.39, 0.58), at +0.97 C/m². Of that, −0.60 comes from the electrons with the atoms held, and +1.57 from the atoms' shifts.", "A plate's most nearly longitudinal thickness vibration has a coupling k² of up to 2.6%, with the plate's normal along (x, y, z) = (0.69, 0.41, 0.60). Along it, the static permittivity with the cell held is 12.0, and the stiffness against stretching is 336 GPa. A shear thickness vibration's k² is up to 6.5%, with the normal along (x, y, z) = (0.16, 0.72, 0.67). Its motion is along (x, y, z) = (0.97, −0.23, 0.08), with an e of 0.89 C/m² in size and a stiffness at zero field of 108 GPa. The static permittivity along that normal is 12.1.", "In a film that its substrate holds in the plane, the transverse coefficient e₃₁,f, which is the charge on its faces for a stretch in the plane, is up to 1.13 C/m² in size, with the film's normal along c. With that normal, e₃₁,f is −1.13 C/m² for a stretch along (x, y, z) = (−0.55, 0.83, 0.00), against +1.13 for one across that. Of the −1.13, +0.56 comes from the electrons with the atoms held, and −1.69 from the atoms' shifts, to which the vibration at 220 cm⁻¹ (79% Ca, by kinetic energy) gives −0.91. The harvesting figure e₃₁,f²/ε is up to 11.3 GPa, with the normal along c, where the film's relative permittivity is 12.7.", "In size, the largest longitudinal d is 4.6 pC/N, along (x, y, z) = (0.69, 0.44, 0.58). The largest voltage coefficient g of a plate with electrodes on its faces, which is d over the free crystal's permittivity, both along its normal, is 40.4 mV m/N, along (x, y, z) = (0.70, 0.44, 0.55). The largest shear coefficient of any cut is 13.8 pC/N in size, with the field along c, and the shear in the plane normal to the field. The crystal isn't polar, so an equal pressure on all sides gives no polarisation."]}, "run_times": {"this_property": ["r²SCAN DFPT Γ-point phonons, permittivity and Born charges with their ground state (8 atoms, 5×5×5 k-mesh, further k-points of its own for the field's response): 12 s on 16 vCPUs (Intel Xeon).", "r²SCAN single point with Berry-phase polarisation, 5 runs (8 atoms, 5×5×5 k-mesh): 8 to 18 s each on 4 vCPUs (Intel Xeon), summing to 61 s.", "Together these used 7.3 vCPU-minutes."]}}